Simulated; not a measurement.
{"formula": "Y3Pt2Au", "space_group": "P4/mmm", "property": "orbital make-up of the electronic states", "method": {"name": "r²SCAN, with Löwdin's projections of the states", "program": "our DFT code", "known_error": "In our tests on 61 crystals, our DFT code and VASP agreed within 0.05 eV on a centre and 1 point on a share nine times in ten, but another choice of orbitals often changes a share by 10 to 60% of itself, and typically moves a centre by 0.1 eV, or by 0.3 for an early metal's d and 0.7 for a metal's p."}, "notes": ["Our DFT code projects the states on free atoms' orbitals, made orthogonal by Löwdin's method, and our own script averages over energy, so counts and shares are approximate.", "A shell's centre is the mean energy of the middle 80% of its filled states, over all its element's atoms, and its marks are the means around their 10% and 90% points. Its count includes its share of the bonds, so a formally empty shell has one too.", "Energies are from the Fermi level, and states are counted down to −12 eV, or −17 for Y 4d. A shell may have gaps between its marks, so its centre is a mean and needn't be a level. Weight in a distant band can pull a mark far out, and the centre too.", "Densities of states are of both spins, and are converged to about 5%, except beside narrow peaks and in dips. Those at the Fermi level are averaged over about 0.1 eV, so beside a steep edge they take in its tail.", "The rest of the states lies in shells that aren't named, such as most elements' outer s, or in no orbital, as between the atoms. Most metals' empty p shells aren't projected on, so their neighbours' counts and shares take in part of that weight.", "The d shell of Y is wide enough to take in part of the neighbours' states, so its weight in the filled states and at the Fermi level can be too high.", "These states are calculated without spin–orbit coupling, which would split Au 5d and Pt 5d."], "values": {"filled_shells": {"Y 4d": {"electrons_per_atom": 2.1, "centre_eV": -2.92, "lower_mark_eV": -5.4, "upper_mark_eV": -0.4}, "Pt 5d": {"electrons_per_atom": 9.0, "centre_eV": -3.5, "lower_mark_eV": -4.5, "upper_mark_eV": -2.3}, "Au 5d": {"electrons_per_atom": 9.6, "centre_eV": -5.15, "lower_mark_eV": -5.7, "upper_mark_eV": -4.1}}, "states_at_the_fermi_level_per_eV_per_atom": 0.56, "mean_states_per_eV_per_atom_in_ranges_from_the_fermi_level": {"−1.5 to 0 eV": 0.43, "−0.3 to 0 eV": 0.5, "0 to 0.3 eV": 0.61, "0 to 1.5 eV": 0.8}, "shares_at_the_fermi_level_percent": {"Y 4d": 53, "Pt 5d": 13, "Au 5d": 3, "the rest": 32}, "states_at_the_fermi_level_per_eV_per_atom_of_its_element": {"Y 4d": 0.59, "Pt 5d": 0.22, "Au 5d": 0.09}}, "structure": {"cell": {"a": 3.508, "c": 10.608}, "sites": [["Y", "1a", 0, 0, 0], ["Y", "2g", 0, 0, 0.324], ["Pt", "2h", 0.5, 0.5, 0.1636], ["Au", "1d", 0.5, 0.5, 0.5]], "relaxed_in": "r²SCAN", "starting_structure": "a calculated one from the Alexandria database"}, "ground_state": {"method": "r²SCAN", "program": "our DFT code", "energy_above_hull_meV_per_atom": 67, "magnetic_order": "none"}, "notes_on_the_results": {"notes": ["Within 1.5 eV of the Fermi level the density of states, per eV and atom and averaged over about 0.1 eV, is highest (1.14) at +1.30 eV. Within 1.5 eV of the Fermi level it is lowest (0.22) at the lower end of that range."]}, "run_times": {"this_property": ["Our DFT code, r²SCAN single point with density of states (6 atoms, 400 k-points, 2,527-point k-mesh for the density of states): 41 s on 4 vCPUs (Intel Xeon)."]}}